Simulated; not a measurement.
{"formula": "Ba8In2Bi", "space_group": "C2/m", "property": "plasma frequency and Fermi velocity", "method": {"name": "r²SCAN", "program": "The DFT code and BoltzTraP2 26.3.1", "known_error": "In our tests on 28 metals, its plasma frequencies missed the measured ones by 13% in the median and were mostly too high, most of all in the magnets Fe and FeSn, at 1.7 and 2.6 times the measured."}, "notes": ["BoltzTraP2 interpolated the bands from 304 irreducible k-points. The sums over the Fermi surface are at 300 K, without spin–orbit coupling. The plasma frequency is Drude's, unscreened. All electrons are taken to have one mean free path λ, which isn't calculated. Correlations that make electrons heavier are left out.", "These are the figures of the magnetic order that is given, and can change much with that order."], "caution": "The crystal's structure or ground state is in some doubt; see the notes after the results.", "values": {"plasma_frequency_eV": 1.23, "rms_fermi_velocity_1e5_m_per_s": 2.5, "resistivity_times_mean_free_path_1e-16_ohm_m2": 87.5, "lowest_plasma_frequency_eV": 1.03, "highest_plasma_frequency_eV": 1.49, "resistivity_times_mean_free_path_along_best_axis_1e-16_ohm_m2": 65.2, "resistivity_times_mean_free_path_along_worst_axis_1e-16_ohm_m2": 113, "spin_polarisation_of_current_percent": 82}, "structure": {"cell": {"a": 21.949, "b": 6.012, "c": 8.46, "beta": 107.76}, "sites": [["Ba", "4i", 0.0965, 0, 0.441], ["Ba", "4i", 0.1664, 0, 0.9645], ["Ba", "4i", 0.2905, 0, 0.6842], ["Ba", "4i", 0.4703, 0, 0.2098], ["In", "4i", 0.3186, 0, 0.2962], ["Bi", "2a", 0, 0, 0]], "relaxed_in": "r²SCAN", "starting_structure": "a calculated one from the Alexandria database"}, "ground_state": {"method": "r²SCAN", "program": "dft", "energy_above_hull_meV_per_atom": 36, "magnetic_order": "ferrimagnetic", "kind_of_order_is_decided_in_this_method": false}, "notes_on_the_results": {"notes": ["The plasma frequency is 1.49 eV at 2° from the normal to the bc plane, 1.13 along b and 1.03 at 2° from c, with a root mean square of 1.23.", "The resistivity times λ is 65.2 × 10⁻¹⁶ Ω m² normal to the bc plane, 99.5 along b and 113 along c, with a harmonic mean of 87.5.", "The mean plasma frequency is 1.17 eV for the majority spin and 0.37 eV for the minority spin, which add in squares. In these sums the two spins have 0.41 and 0.04 states per eV and atom, with root-mean-square velocities of 2.50 and 2.55 × 10⁵ m/s. With one relaxation time, the current's spin polarisation is 82%, in favour of the majority spin.", "The remaining notes are on the crystal's structure and ground state.", "The magnetic order is undecided, since a rougher run with opposed spins, which are slight within the atomic spheres, ended near or below parallel spins and wasn't followed up. DFT often gives a metal weak moments that the real one lacks, so this one's may not be real."]}, "run_times": {"this_property": ["r²SCAN single point with band energies, 5 runs (11 atoms, 200 k-points, spin-polarised): from 37 s (bands at 50 k-points) to 92 s (bands at 320 k-points) on 16 vCPUs (AMD EPYC), summing to 5.7 min.", "BoltzTraP2, band interpolation and Boltzmann transport, 3 runs (11 atoms): from 3 s (14 bands, 50 irreducible k-points) to 5 s (15 bands, 304 irreducible k-points) on 4 vCPUs (AMD EPYC), summing to 11 s.", "Together these used 91 vCPU-minutes."]}}